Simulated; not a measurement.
{"formula": "Mg2PtCu", "space_group": "Pmmm", "property": "electric field gradients and quadrupole couplings", "method": {"name": "r²SCAN", "program": "dft", "known_error": "These runs use's own PAW data, which differ from the ground state's."}, "notes": ["The gradients are for atoms at rest. Vzz is the tensor's principal value of largest size. A coupling is the size of eQVzz/h, for the isotope's tabulated quadrupole moment Q (Stone, IAEA, INDC(NDS)-0833, 2021).", "Spin–orbit coupling is left out, which can move the gradients at and beside Pt. In our tests it moved some heavy elements' by next to nothing, and Bi's in Bi₂Se₃ by over half.", "We haven't compared a gradient at Pt with measurement, so the known error doesn't cover it."], "caution": "Some of these results are doubtful; see the notes after them.", "structure": {"cell": {"a": 3, "b": 3.379, "c": 6.069}, "sites": [["Mg", "2q", 0, 0, 0.2481], ["Pt", "1f", 0.5, 0.5, 0], ["Cu", "1h", 0.5, 0.5, 0.5]], "relaxed_in": "r²SCAN", "starting_structure": "a calculated one from the Alexandria database"}, "values": {"sites": {"Mg": {"Vzz_1e21_V_per_m2": 0.22, "asymmetry": 0.71, "isotope": "25Mg", "quadrupole_coupling_size_MHz": 1.05, "highest_NQR_line_MHz": 0.292}, "Pt": {"Vzz_1e21_V_per_m2": -12.0, "asymmetry": 0.63, "Vzz_axis": "along a (towards a neighbouring Pt)"}, "Cu": {"Vzz_1e21_V_per_m2": -1.39, "asymmetry": 0.15, "isotope": "63Cu", "quadrupole_coupling_size_MHz": 7.4, "highest_NQR_line_MHz": 3.71}}}, "ground_state": {"method": "r²SCAN", "program": "dft", "energy_above_hull_meV_per_atom": 75, "magnetic_order": "none"}, "notes_on_the_results": {"notes": ["By Löwdin's projections in the DFT code, Pt's d orbitals hold 9.45 electrons, and dxy + dx²−y² − (dxz + dyz)/2 − dz² is +0.08, with z along the axis of Vzz. These counts move charge from anions to cations, so they compare only between sites with like neighbours, and to about 0.03 electron. A positive imbalance makes Vzz more positive, but uneven p orbitals, which aren't counted, often outweigh it.", "The gradient at Pt is what is left of large parts that cancel.", "At Mg and Cu, a coarser mesh of k-points may change the gradient by up to a quarter, or by 0.04 × 10²¹ V/m² where it is small.", "The remaining notes are on the crystal's structure and ground state.", "Another structure of this formula, one built by analogy with a form of Mg₂PtAg, in space group Fm-3m, lies 46 meV per atom below the crystal."]}, "run_times": {"this_property": ["r²SCAN single point with electric field gradients (4 atoms, 15,548 k-points): 97 s on 4 vCPUs (Intel Xeon).", "r²SCAN single point with electric field gradients on a coarser k-mesh as a check (4 atoms, 6,460 k-points): 2.2 min on 4 vCPUs (Intel Xeon).", "r²SCAN single point (4 atoms, 3,328 k-points): 53 s on 4 vCPUs (Intel Xeon).", "Together these used 19 vCPU-minutes."]}}